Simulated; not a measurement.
{"series": "CH3CH(CH3)NCH* → CH3C(CH3)NCH* + H*, on the clean faces of conductors", "what_changes": "the face", "about": "These values are gathered from the members' own records, and the series may have further members that aren't given here. A pair of members is compared in the methods that have both. The methods disagree on it if two put it in opposite orders, each by more than any stated margin, and it's otherwise too close to tell if one is within that margin. Signs are counted likewise. A percentage is null where the mean size is within the margin. Agreement between methods doesn't show that they're right.", "quantities": [{"quantity": "the reaction's energy, in eV", "methods_and_checks": ["Plane-wave PAW DFT. rev-vdW-DF2 made the structures and vibrations, from starts that learned potentials proposed, and r²SCAN+rVV10, optB88-vdW and RPBE are single points on those structures. optB88-vdW is close kin to rev-vdW-DF2, so their agreement shows little, and RPBE has no dispersion, so it binds large fragments too weakly. A star marks what is adsorbed. Each fragment is alone in its cell on a clean face, where a film that grows is crowded and rough. Energies are electronic, with no zero-point energy unless they say so. Against 9 binding energies of H, O and small molecules on Ru, Rh and Ir, derived from measurements, the mean absolute error was 0.33 eV (29% of the mean size) in rev-vdW-DF2, 0.49 (43%) in r²SCAN+rVV10, 0.33 (29%) in optB88-vdW and 0.29 (25%) in RPBE. In rev-vdW-DF2, all of them were too strong. RPBE's error is mostly that of NH₃ and two alkanes, which it binds too weakly or not at all. In rev-vdW-DF2, 7 differences between them of over 0.2 eV (0.61 on average) were 25% off, and 100% had the right sign. So rev-vdW-DF2 missed our pass mark (0.2 eV and 25%, with differences under 50% off and 85% right in sign). Trends between faces are barely tested. No measured case had a halogen, a precursor or a large ligand, or was on Mo or a compound."], "members": [{"member": "CoSi₂(111)", "rev-vdW-DF2": 0.35, "r²SCAN+rVV10": 0.32, "optB88-vdW": 0.39, "RPBE": 0.35}, {"member": "NiAl(100)", "rev-vdW-DF2": 0.52, "r²SCAN+rVV10": 0.53, "optB88-vdW": 0.5, "RPBE": 0.4}, {"member": "NiSi(010)", "rev-vdW-DF2": 0.08, "r²SCAN+rVV10": -0.08, "optB88-vdW": 0.15, "RPBE": 0.53}, {"member": "NiSi(111)", "rev-vdW-DF2": -0.09, "r²SCAN+rVV10": -0.18, "optB88-vdW": -0.07, "RPBE": -0.15}], "agreement": {"margin": 0.05, "all methods but RPBE": {"on_each_member's_sign": {"agree": 3, "disagree": 1}, "on_each_pair's_order": {"agree": 6, "disagree": 0}}, "all methods": {"on_each_member's_sign": {"agree": 3, "disagree": 1}, "on_each_pair's_order": {"agree": 3, "disagree": 2, "too_close_to_tell": 1}}, "r²SCAN+rVV10 against rev-vdW-DF2": {"on_each_member's_sign": {"agree": 3, "disagree": 1}, "on_each_pair's_order": {"agree": 6, "disagree": 0}, "mean_difference": -0.0675, "mean_absolute_difference_as_percent_of_the_mean_size": 27.9, "mean_absolute_difference_in_changes_between_members_as_percent_of_their_mean_size": 27.1}, "optB88-vdW against rev-vdW-DF2": {"on_each_member's_sign": {"agree": 4, "disagree": 0}, "on_each_pair's_order": {"agree": 6, "disagree": 0}, "mean_difference": 0.0275, "mean_absolute_difference_as_percent_of_the_mean_size": 14.4, "mean_absolute_difference_in_changes_between_members_as_percent_of_their_mean_size": 13.8}, "RPBE against rev-vdW-DF2": {"on_each_member's_sign": {"agree": 4, "disagree": 0}, "on_each_pair's_order": {"agree": 3, "disagree": 2, "too_close_to_tell": 1}, "mean_difference": 0.0675, "mean_absolute_difference_as_percent_of_the_mean_size": 60.6, "mean_absolute_difference_in_changes_between_members_as_percent_of_their_mean_size": 84.3}}}, {"quantity": "the barrier, as the rise from the reactants to the highest of them, the top and the products, in eV", "methods_and_checks": ["Plane-wave PAW DFT. rev-vdW-DF2 made the structures and vibrations, from starts that learned potentials proposed, and r²SCAN+rVV10, optB88-vdW and RPBE are single points on those structures. optB88-vdW is close kin to rev-vdW-DF2, so their agreement shows little, and RPBE has no dispersion, so it binds large fragments too weakly. A star marks what is adsorbed. Each fragment is alone in its cell on a clean face, where a film that grows is crowded and rough. Energies are electronic, with no zero-point energy unless they say so. Against 15 barriers of small molecules on Ru, Rh, Ir and NiAl, derived from measurements (three are those of functionals that match molecular beams, one of them RPBE), the mean absolute error was 0.41 eV (46% of the mean size) in rev-vdW-DF2, 0.50 (55%) in r²SCAN+rVV10, 0.35 (39%) in optB88-vdW and 0.16 (18%) in RPBE. On average rev-vdW-DF2 put the 7 from the gas 0.56 eV (77%) too low, the 5 splittings on the surface 0.29 eV (31%) too low and the 3 recombinations 0.28 eV (22%) too high. In rev-vdW-DF2, 29 differences between them of over 0.2 eV (0.87 on average) were 58% off, and 86% had the right sign. So rev-vdW-DF2 missed our pass mark (0.2 eV and 25%, with differences under 50% off and 85% right in sign). RPBE met it. Trends between faces are barely tested. No measured case had a halogen, a precursor or a large ligand, or was on Mo or a silicide."], "members": [{"member": "CoSi₂(111)", "rev-vdW-DF2": 1.07, "r²SCAN+rVV10": 1.2, "optB88-vdW": 1.09, "RPBE": 1.27}, {"member": "NiAl(100)", "rev-vdW-DF2": 1.02, "r²SCAN+rVV10": 1.08, "optB88-vdW": 1.05, "RPBE": 1.08}, {"member": "NiSi(010)", "rev-vdW-DF2": 0.53, "r²SCAN+rVV10": 0.46, "optB88-vdW": 0.62, "RPBE": 0.83}, {"member": "NiSi(111)", "rev-vdW-DF2": 1.01, "r²SCAN+rVV10": 1.05, "optB88-vdW": 1.03, "RPBE": 1.2}], "agreement": {"margin": 0.05, "all methods but RPBE": {"on_each_member's_sign": {"agree": 4, "disagree": 0}, "on_each_pair's_order": {"agree": 4, "disagree": 0, "too_close_to_tell": 2}}, "all methods": {"on_each_member's_sign": {"agree": 4, "disagree": 0}, "on_each_pair's_order": {"agree": 4, "disagree": 0, "too_close_to_tell": 2}}, "r²SCAN+rVV10 against rev-vdW-DF2": {"on_each_member's_sign": {"agree": 4, "disagree": 0}, "on_each_pair's_order": {"agree": 4, "disagree": 0, "too_close_to_tell": 2}, "mean_difference": 0.04, "mean_absolute_difference_as_percent_of_the_mean_size": 8.3, "mean_absolute_difference_in_changes_between_members_as_percent_of_their_mean_size": 38.0}, "optB88-vdW against rev-vdW-DF2": {"on_each_member's_sign": {"agree": 4, "disagree": 0}, "on_each_pair's_order": {"agree": 4, "disagree": 0, "too_close_to_tell": 2}, "mean_difference": 0.04, "mean_absolute_difference_as_percent_of_the_mean_size": 4.4, "mean_absolute_difference_in_changes_between_members_as_percent_of_their_mean_size": 13.5}, "RPBE against rev-vdW-DF2": {"on_each_member's_sign": {"agree": 4, "disagree": 0}, "on_each_pair's_order": {"agree": 4, "disagree": 0, "too_close_to_tell": 2}, "mean_difference": 0.187, "mean_absolute_difference_as_percent_of_the_mean_size": 20.7, "mean_absolute_difference_in_changes_between_members_as_percent_of_their_mean_size": 44.8}}}]}